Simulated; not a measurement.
{"material": "amorphous Hf₅₆Al₂₄Y₂₀ oxynitride with 17% N", "nominal_atomic_percent": {"Al": 9.09, "Hf": 21.21, "N": 10.56, "O": 51.57, "Y": 7.57}, "how_its_cells_were_made": "The learned potential PET-MAD-S 1.6 cooled 6 melts of about 100 atoms (starting temperature 4400 to 4500 K) at 97 to 99 K/ps, with its pressure corrected to DFT's, to 45% of their starting temperature, and then to 300 K in a few ps. VASP, in r²SCAN+rVV10 without spin, then relaxed each glass's atoms and volume at 0 K. Springs kept the hot anions from pairing. So fast a quench leaves more disorder than a real glass has, and the composition may really crystallise or unmix.", "cell": "Number 6 of 6. One cell's values scatter about the glass's.", "atoms_in_the_cell": {"Al": 9, "Hf": 21, "N": 10, "O": 51, "Y": 7}, "structure": {"method": "A learned potential's quench, last relaxed in r²SCAN+rVV10 by our DFT code.", "cubic_cell_side_angstrom": 10.61, "positions_angstrom": {"Al": [[3.39, 10.56, 1.19], [5.13, 6.5, 7.57], [7.95, 6.17, 8.4], [6.52, 3.88, 6.5], [8.6, 5.72, 5.44], [7.76, 0.88, 5.99], [0.41, 9.87, 0.51], [0.31, 3.79, 9.12], [5.87, 0.17, 8.29]], "Hf": [[2.98, 5.21, 8.93], [5.6, 7.02, 0.27], [3.1, 4.1, 1.47], [8.28, 9.28, 10.22], [6.23, 1.17, 0.48], [2.82, 7.25, 1.82], [0.03, 10.02, 7.7], [5.93, 4.02, 9.4], [10.15, 2.7, 5.8], [1.59, 1.58, 3.82], [8.42, 7.6, 2.63], [3.1, 10.25, 6.05], [0.61, 6.8, 7.16], [6.31, 8.65, 5.89], [3.02, 6.95, 5.05], [5.41, 9.02, 2.96], [8.18, 4.53, 1.05], [10.54, 2.41, 1.0], [0.35, 8.6, 4.59], [5.03, 1.43, 4.0], [3.31, 3.58, 6.05]], "N": [[6.93, 10.25, 6.97], [4.94, 4.63, 7.62], [7.0, 8.33, 4.02], [1.41, 3.27, 5.09], [4.13, 8.79, 1.09], [6.97, 5.68, 10.13], [4.31, 6.94, 9.21], [9.45, 3.59, 10.19], [9.89, 10.44, 9.53], [4.78, 9.94, 4.77]], "O": [[7.26, 5.8, 2.4], [0.99, 8.19, 8.65], [4.45, 3.25, 2.76], [7.51, 4.32, 8.05], [0.75, 5.45, 8.79], [9.59, 8.67, 1.02], [4.37, 7.29, 3.46], [5.33, 2.95, 5.45], [2.54, 6.01, 7.08], [9.4, 4.26, 4.93], [2.2, 5.78, 0.26], [9.47, 0.71, 6.63], [1.37, 3.11, 2.26], [1.38, 10.4, 4.84], [0.19, 0.56, 1.73], [10.18, 1.54, 4.16], [6.91, 5.23, 5.37], [1.44, 8.31, 0.69], [2.17, 8.48, 6.23], [8.81, 7.52, 9.32], [2.56, 3.39, 7.9], [2.05, 10.57, 10.56], [1.91, 8.03, 3.43], [1.44, 2.99, 10.27], [4.24, 1.11, 0.17], [6.66, 3.14, 0.63], [4.16, 10.43, 8.0], [6.78, 7.16, 7.45], [4.61, 7.57, 6.25], [1.76, 0.33, 7.64], [6.96, 8.32, 1.22], [7.83, 2.56, 6.48], [4.55, 5.8, 1.41], [9.11, 3.08, 2.2], [7.11, 1.08, 4.37], [3.29, 1.56, 5.25], [10.45, 2.85, 7.78], [0.96, 6.48, 5.16], [9.51, 9.28, 3.48], [6.21, 1.88, 8.93], [2.37, 5.47, 2.81], [5.82, 0.4, 2.3], [4.01, 3.84, 10.18], [6.38, 10.03, 9.8], [10.13, 8.5, 6.44], [3.17, 0.75, 2.73], [9.75, 5.89, 1.62], [3.83, 5.14, 4.98], [8.14, 0.62, 0.74], [9.35, 6.75, 4.21], [9.27, 6.03, 7.07]], "Y": [[0.07, 6.84, 10.49], [3.0, 8.81, 9.34], [2.84, 1.63, 9.17], [8.57, 2.12, 8.61], [5.49, 5.19, 3.56], [0.32, 4.97, 3.54], [8.68, 0.61, 2.9]]}}, "density": {"method": "The volume that VASP's r²SCAN+rVV10 gave after the learned potential's quench.", "known_error": "It was 4% from the measured density (root mean square) in 45 oxide glasses and dense films.", "g_per_cm3": 7.74}, "thermal_conductivity": {"method": "Calculated by the harmonic theory of Allen and Feldman, in r²SCAN+rVV10 without spin, by our plane-wave PAW DFT code. That relaxed the cell's atoms again at its volume, to 0.003 eV/Å, and found its force constants by perturbation theory, at 500 eV and Γ. They were interpolated to 4×4×4 wavevectors, with the long-ranged forces of the Born charges. A mode's diffusivity sums its couplings to the others by the heat flux, and we gave that sum's delta function a Gaussian's standard deviation of 1.2 meV, which is four spacings of the lower half of the modes. The modes have Bose–Einstein statistics, and the structure is frozen at every temperature. Anharmonicity, the long free paths of sound waves, any electrons' heat and a film's interfaces are left out.", "known_error": "It usually reads low, and it failed its check on films. For about 55 bulk oxide glasses at room temperature, it gave a median 0.8 of the measured value, and 0.65 to 1.1 for eight in ten. About a quarter of those were measured as diffusivities, which we multiplied by our own heat capacities. For 19 oxide and nitride films the median was 0.8 too, but that range was 0.5 to 1.6, and it predicted the changes between one laboratory's films no better than assuming none. In–Zn and In–Ga–Zn oxides read 0.45 to 0.75, and no oxide of Hf or Zr could be checked. Other temperatures are nearly unchecked, and the cold values can be much lower still, as Si₃N₄'s was at 100 K.", "at_300_k_w_per_m_k": 0.855, "along_x_y_and_z_at_300_k_w_per_m_k": [0.894, 0.785, 0.886], "by_temperature_w_per_m_k": {"100 K": 0.398, "150 K": 0.563, "200 K": 0.692, "250 K": 0.786, "300 K": 0.855, "400 K": 0.941, "500 K": 0.99, "600 K": 1.02}}, "dielectric_response": {"method": "Perturbation theory in r²SCAN+rVV10 by our DFT code, on a shifted 2×2×2 mesh, with the ions' part from the harmonic modes at Γ. One soft mode can dominate that part in a cell.", "known_error": "These weren't themselves checked against measurements. In 356 oxide cells both constants were a median 2% above those of a method in VASP, whose static constant erred by about 25% against measured oxides. That one was 1.6 to 1.8 times too high for five of nine films with much La or Zr, and only 0.4 to 0.6 of the four highest measured constants, those of Nb₂O₅, SrTa₂O₆, LaLuO₃ and a bismuth borate.", "electronic_dielectric_constant": 4.49, "static_dielectric_constant": 20.3, "mean_born_charges_e": {"Al": 2.93, "Hf": 4.76, "N": -2.93, "O": -2.44, "Y": 3.92}}, "run_times": ["r²SCAN+rVV10 relaxation, perturbation theory with a field and Allen–Feldman sums in our DFT code (98 atoms): 701 s on 16 vCPUs (AMD EPYC)."]}